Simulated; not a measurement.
{"material": "amorphous SiO₂/largely crystalline HfO₂ with an oxide layer of 50% Be and 50% Mg, at 10.9×10¹⁴ cations/cm²", "family": "thinner and thicker dipole layers between amorphous silica and largely crystalline hafnia", "design": {"dopant": "Be", "codopant": "Mg", "share": 50, "cations": 12}, "added_cations_1e14_per_cm2": {"Be": 5.44, "Mg": 5.44}, "method": "Learned potentials made this structure. NEP89 quenched the two films, and PET-MAD relaxed them, and then, with every mass set to 25 u, melted the middle of the stack at 5000 K, held it at 3200 K for 4.5 ps, cooled it to 1400 K in 9 ps and then to 100 K, and relaxed it. r²SCAN at 500 eV (PAW, Γ point, dipole correction) then relaxed it for up to 12 steps, towards 0.12 eV/Å. Atoms tagged 0 stayed where the potentials put them, and those tagged 2 moved as one body. The undoped stacks' and crystalline oxides' values were calculated beforehand in the DFT code, with the same PAW files. A threshold shift is the vacuum step of a blank, which is the same stack with a layer of HfO₂, less this stack's. The blank's layer has as many cations as this one. What HSE06 adds to the blank is taken from a blank with eight. No cell was tested for whether bonds still join the silica to the hafnia.", "check_against_measurements": "At this dose the method failed its check. With La, Al and Y, mean shifts from the blank were 0.37 V off, where predicting no shift gives 0.29, though the three came out in the measured order. From the stack with no layer, which wasn't the check's zero, they were 0.20 V off. The measured values were interpolated or scaled from other doses, and the other elements and quantities are unchecked at this one. No measured shift was compared for Be. Measured with Mg alone, in other stacks: −0.2 V (Ritzenthaler et al., ICICDT 2015) and −0.5 V (Sato et al., VLSI Symposium 2008), both at unknown doses.", "limits": "There is no silicon channel, gate metal or fixed charge, and the layer was put at the interface by hand. The potentials have no explicit long-range electrostatics. PET-MAD's energies favour large dipoles more than r²SCAN's do, so it probably exaggerates differences between layers. The slab's free faces can set its gap. The melt's height is fixed by an assumed volume for each oxide, which the added thickness mostly repeats.", "note": "This is one small glass. Its step scatters from glass to glass by 0.6 to 1.2 V, depending on the layer, so only the mean of many is a prediction. A state's shares are as the DFT code divides it among the atoms, and another division would give other shares.", "zero_of_the_shifts": "The blank only adds HfO₂ to HfO₂, which should shift nothing, yet its vacuum step lies 0.41 ± 0.05 V from that of the stack with no layer, for an unknown cause. So the zero of these shifts is unsure by about that much, and those from the blank were mostly more negative than the measured ones. This layer's mean shift is negative from the blank and positive from the stack with no layer, so the calculation doesn't show which way it moves a threshold.", "threshold_shift_of_all_cells_V": {"mean": -0.399, "standard_error": 0.084, "cells": 128, "mean_from_the_stack_with_no_layer": 0.011}, "r2SCAN": {"vacuum_step_hafnia_less_silica_eV": -0.895, "slab_gap_eV": 3.501, "highest_filled_state_shares": {"O": 0.93, "Si": 0.0, "Hf": 0.01, "Be": 0.03, "Mg": 0.03}, "lowest_empty_state_shares": {"O": 0.41, "Si": 0.0, "Hf": 0.59, "Be": 0.0, "Mg": 0.0}, "threshold_shift_V": -0.988, "largest_force_left_eV_per_angstrom": 0.092, "dopants": {"Be": {"effective_coordination_number": 3.58, "oxygen_bond_angstrom": 1.636, "share_of_its_oxygens_on_Si": 0.47, "share_of_its_oxygens_on_Hf": 0.47}, "Mg": {"effective_coordination_number": 4.03, "oxygen_bond_angstrom": 2.029, "share_of_its_oxygens_on_Si": 0.52, "share_of_its_oxygens_on_Hf": 0.52}}, "Si_O_Si_bridges": 41, "oxygens_on_one_Si": 14, "O_O_bonds": 0}, "structure_from_the_learned_potentials": {"cell_angstrom": [10.5, 10.5, 28.0], "elements": "O O O Si O O O Si Si Si O O O O Si O O O O O O O O O O Si Si O O O Si Si O Si O O Si O O O Si Si Si O Si O O Si O O O O O O O O Si O Si O O Si Si O Si O Si Si O Si O O O Hf O O Hf O O Hf O O O Hf O O Hf Hf Hf O O Hf Hf O O O Hf Hf O O O O O O O Hf O Hf Hf Hf O O O O O O O Hf O O Hf O O Hf O Hf O O O Hf Hf O Hf O O O O O O O O Hf Hf O O O O O Be O Be Be O O Mg Mg Mg O Be O O Be Be O Mg Mg Mg O", "tags": "100111011010110110000010100110101110001000001010011100100010110000110111221221111112122221112211212222122111121212221111221121111111212112222121111111111111111111111111", "positions_angstrom": [[9.024, 10.088, 11.731], [8.244, 7.063, 5.042], [1.873, 1.411, 6.861], [1.924, 4.062, 11.26], [1.597, 5.238, 12.353], [0.233, 6.652, 14.862], [1.326, 9.439, 7.13], [6.894, 6.512, 10.58], [10.187, 2.843, 9.487], [7.905, 9.722, 8.337], [9.936, 1.718, 10.616], [9.821, 8.393, 6.32], [7.836, 7.734, 11.121], [1.788, 2.745, 12.182], [4.308, 3.884, 6.25], [3.872, 8.882, 11.187], [5.584, 3.01, 10.151], [9.495, 9.501, 8.667], [7.973, 9.884, 5.126], [5.726, 4.216, 5.527], [7.394, 2.097, 5.394], [3.8, 10.243, 7.355], [10.496, 1.254, 13.216], [7.485, 3.846, 7.443], [7.519, 5.987, 9.182], [7.238, 3.66, 5.831], [0.405, 1.994, 6.61], [0.884, 3.801, 9.997], [6.818, 5.368, 11.71], [1.698, 5.361, 7.597], [3.989, 7.199, 10.834], [2.68, 9.256, 7.978], [3.308, 4.016, 10.392], [2.181, 9.167, 11.095], [1.274, 10.427, 11.544], [7.784, 0.582, 7.456], [1.443, 4.853, 6.066], [3.001, 4.612, 5.556], [6.926, 4.237, 15.314], [8.394, 4.509, 5.052], [8.338, 4.94, 8.301], [3.43, 1.327, 7.251], [1.965, 6.646, 8.536], [0.536, 7.417, 8.593], [7.64, 9.338, 11.221], [4.382, 4.26, 7.854], [8.964, 3.964, 9.516], [0.031, 8.687, 7.723], [7.431, 8.528, 7.299], [2.18, 9.509, 9.493], [2.743, 6.502, 9.961], [6.535, 9.748, 12.297], [0.649, 3.451, 5.974], [0.347, 5.81, 5.263], [7.162, 9.848, 9.741], [4.195, 2.248, 6.163], [9.213, 5.822, 5.578], [9.158, 5.789, 7.205], [5.623, 2.391, 11.678], [9.852, 1.128, 5.73], [3.967, 6.407, 12.218], [1.384, 2.068, 13.599], [8.248, 0.815, 5.903], [3.086, 7.684, 7.917], [8.273, 8.459, 5.883], [10.147, 2.132, 8.006], [1.537, 7.554, 15.22], [4.258, 3.358, 9.257], [3.798, 1.894, 8.723], [10.321, 0.583, 11.737], [1.685, 7.893, 11.902], [5.431, 7.066, 10.136], [9.075, 1.021, 20.682], [5.152, 9.858, 21.383], [7.624, 5.56, 17.672], [3.878, 2.715, 22.581], [5.351, 6.178, 21.07], [4.859, 9.5, 19.096], [9.397, 7.952, 20.237], [3.697, 4.093, 18.428], [2.317, 2.423, 18.595], [4.535, 6.122, 18.23], [1.058, 3.069, 14.828], [2.771, 7.741, 22.327], [9.838, 5.927, 18.952], [0.983, 4.391, 20.888], [5.245, 2.645, 21.04], [7.705, 0.978, 22.219], [0.314, 6.387, 20.87], [4.859, 3.351, 12.804], [10.176, 2.451, 18.733], [8.649, 0.899, 18.274], [2.531, 4.394, 22.19], [3.332, 9.696, 22.776], [8.872, 3.837, 20.44], [7.065, 6.939, 20.019], [10.413, 2.589, 21.147], [3.505, 0.82, 18.572], [5.95, 8.126, 21.872], [6.8, 5.966, 22.568], [3.737, 4.298, 20.545], [6.265, 4.364, 20.663], [4.986, 3.919, 16.846], [8.665, 9.499, 22.181], [1.077, 8.336, 21.418], [0.81, 9.665, 17.124], [9.919, 0.842, 16.59], [6.068, 9.519, 17.472], [8.875, 4.159, 18.405], [7.926, 7.6, 21.742], [7.578, 2.652, 17.907], [9.074, 2.648, 22.7], [7.719, 9.537, 18.751], [1.4, 2.724, 22.753], [1.501, 6.15, 22.631], [1.055, 0.732, 21.212], [7.981, 2.041, 14.912], [8.35, 7.434, 18.396], [10.104, 4.244, 16.827], [5.284, 6.544, 14.792], [10.162, 9.828, 20.619], [3.805, 7.768, 20.669], [4.835, 0.772, 17.027], [6.322, 2.384, 16.204], [6.089, 0.035, 22.958], [5.966, 5.738, 16.494], [10.292, 10.228, 18.76], [2.199, 0.732, 16.641], [6.754, 7.724, 17.005], [3.266, 7.762, 18.571], [0.957, 2.747, 17.015], [4.282, 8.787, 16.348], [7.837, 4.292, 22.066], [2.274, 9.565, 18.598], [6.368, 0.917, 20.654], [1.848, 6.615, 19.32], [9.72, 8.232, 17.056], [6.599, 2.731, 22.549], [9.23, 6.024, 22.078], [3.755, 0.919, 20.705], [3.956, 6.006, 22.589], [3.789, 0.087, 15.326], [2.63, 1.114, 22.351], [4.816, 2.454, 19.004], [9.05, 4.184, 13.46], [2.784, 1.295, 13.939], [1.017, 9.11, 15.111], [2.122, 4.443, 17.223], [8.642, 0.643, 15.544], [7.318, 0.48, 16.709], [4.267, 1.934, 13.426], [4.321, 7.85, 14.668], [4.397, 9.32, 13.85], [2.783, 7.161, 14.302], [7.55, 0.674, 13.383], [8.168, 3.913, 11.781], [5.337, 5.302, 13.154], [1.873, 7.503, 16.854], [4.947, 9.891, 12.424], [5.177, 1.473, 14.689], [7.189, 2.21, 12.042], [2.408, 6.68, 12.694], [8.16, 3.577, 14.536], [4.736, 1.042, 12.075], [0.834, 5.911, 17.614], [0.271, 4.841, 14.011], [9.497, 8.402, 15.051], [8.511, 9.949, 14.592]]}, "structure_after_r2SCAN": {"cell_angstrom": [10.5, 10.5, 28.0], "elements": "O O O Si O O O Si Si Si O O O O Si O O O O O O O O O O Si Si O O O Si Si O Si O O Si O O O Si Si Si O Si O O Si O O O O O O O O Si O Si O O Si Si O Si O Si Si O Si O O O Hf O O Hf O O Hf O O O Hf O O Hf Hf Hf O O Hf Hf O O O Hf Hf O O O O O O O Hf O Hf Hf Hf O O O O O O O Hf O O Hf O O Hf O Hf O O O Hf Hf O Hf O O O O O O O O Hf Hf O O O O O Be O Be Be O O Mg Mg Mg O Be O O Be Be O Mg Mg Mg O", "tags": "100111011010110110000010100110101110001000001010011100100010110000110111221221111112122221112211212222122111121212221111221121111111212112222121111111111111111111111111", "positions_angstrom": [[8.986, 9.997, 11.637], [8.244, 7.063, 5.042], [1.873, 1.411, 6.861], [1.882, 4.034, 11.184], [1.516, 5.192, 12.268], [0.04, 6.65, 14.658], [1.326, 9.439, 7.13], [6.854, 6.473, 10.562], [10.151, 2.82, 9.48], [7.905, 9.722, 8.337], [9.865, 1.705, 10.609], [9.821, 8.393, 6.32], [7.797, 7.684, 11.116], [1.721, 2.691, 12.053], [4.308, 3.884, 6.25], [3.808, 8.825, 11.15], [5.59, 3.024, 10.08], [9.495, 9.501, 8.667], [7.973, 9.884, 5.126], [5.726, 4.216, 5.527], [7.394, 2.097, 5.394], [3.8, 10.243, 7.355], [10.444, 1.211, 13.17], [7.485, 3.846, 7.443], [7.5, 5.983, 9.16], [7.238, 3.66, 5.831], [0.405, 1.994, 6.61], [0.868, 3.779, 9.909], [6.749, 5.304, 11.656], [1.698, 5.361, 7.597], [3.963, 7.147, 10.822], [2.68, 9.256, 7.978], [3.284, 4.001, 10.354], [2.108, 9.124, 11.058], [1.184, 10.368, 11.508], [7.784, 0.582, 7.456], [1.443, 4.853, 6.066], [3.001, 4.612, 5.556], [6.664, 4.238, 15.011], [8.394, 4.509, 5.052], [8.338, 4.94, 8.301], [3.43, 1.327, 7.251], [1.965, 6.646, 8.536], [0.536, 7.417, 8.593], [7.58, 9.288, 11.199], [4.382, 4.26, 7.854], [8.935, 3.948, 9.516], [0.031, 8.687, 7.723], [7.431, 8.528, 7.299], [2.171, 9.536, 9.478], [2.733, 6.458, 9.938], [6.413, 9.661, 12.219], [0.649, 3.451, 5.974], [0.347, 5.81, 5.263], [7.12, 9.81, 9.715], [4.195, 2.248, 6.163], [9.213, 5.822, 5.578], [9.158, 5.789, 7.205], [5.539, 2.334, 11.57], [9.852, 1.128, 5.73], [3.908, 6.331, 12.184], [1.32, 2.047, 13.476], [8.248, 0.815, 5.903], [3.086, 7.684, 7.917], [8.273, 8.459, 5.883], [10.147, 2.132, 8.006], [1.337, 7.546, 15.022], [4.244, 3.363, 9.232], [3.798, 1.894, 8.723], [10.23, 0.529, 11.707], [1.611, 7.83, 11.821], [5.4, 7.046, 10.115], [8.867, 1.01, 20.438], [4.943, 9.846, 21.138], [7.485, 5.554, 17.378], [3.67, 2.704, 22.336], [5.142, 6.167, 20.826], [4.658, 9.502, 18.895], [9.199, 7.937, 19.99], [3.499, 4.086, 18.202], [2.117, 2.41, 18.378], [4.361, 6.099, 18.019], [0.996, 3.073, 14.674], [2.563, 7.729, 22.082], [9.654, 5.917, 18.704], [0.775, 4.38, 20.643], [5.036, 2.634, 20.796], [7.497, 0.967, 21.974], [0.105, 6.376, 20.626], [4.75, 3.262, 12.696], [9.985, 2.455, 18.528], [8.469, 0.906, 18.068], [2.323, 4.382, 21.945], [3.124, 9.684, 22.531], [8.664, 3.833, 20.198], [6.868, 6.916, 19.769], [10.204, 2.578, 20.903], [3.302, 0.807, 18.348], [5.742, 8.115, 21.628], [6.591, 5.954, 22.323], [3.529, 4.287, 20.3], [6.057, 4.352, 20.419], [4.792, 3.899, 16.621], [8.457, 9.488, 21.936], [0.868, 8.324, 21.173], [0.627, 9.656, 16.903], [9.773, 0.887, 16.374], [5.919, 9.525, 17.324], [8.699, 4.155, 18.166], [7.718, 7.588, 21.497], [7.38, 2.665, 17.701], [8.866, 2.637, 22.455], [7.539, 9.548, 18.592], [1.192, 2.712, 22.508], [1.293, 6.138, 22.387], [0.847, 0.721, 20.967], [7.831, 2.075, 14.796], [8.173, 7.42, 18.164], [9.919, 4.201, 16.577], [5.148, 6.569, 14.651], [9.954, 9.817, 20.374], [3.596, 7.757, 20.424], [4.667, 0.751, 16.82], [6.148, 2.383, 16.033], [5.88, 0.024, 22.714], [5.766, 5.739, 16.332], [10.111, 10.237, 18.522], [2.034, 0.701, 16.437], [6.544, 7.726, 16.844], [3.08, 7.762, 18.332], [0.776, 2.71, 16.808], [4.055, 8.732, 16.218], [7.629, 4.28, 21.821], [2.075, 9.542, 18.39], [6.16, 0.905, 20.409], [1.67, 6.583, 19.086], [9.492, 8.271, 16.82], [6.39, 2.719, 22.304], [9.021, 6.013, 21.833], [3.546, 0.907, 20.46], [3.748, 5.995, 22.345], [3.656, 0.015, 15.159], [2.422, 1.103, 22.106], [4.613, 2.436, 18.756], [8.932, 4.136, 13.326], [2.723, 1.281, 13.808], [0.839, 9.103, 14.88], [1.936, 4.432, 16.997], [8.546, 0.693, 15.325], [7.153, 0.473, 16.532], [4.184, 1.836, 13.26], [4.143, 7.808, 14.536], [4.249, 9.251, 13.706], [2.626, 7.11, 14.191], [7.088, 0.662, 13.415], [8.074, 3.815, 11.651], [5.308, 5.193, 13.139], [1.639, 7.512, 16.657], [4.819, 9.789, 12.269], [5.172, 1.297, 14.457], [7.084, 2.125, 11.975], [2.324, 6.602, 12.609], [7.979, 3.582, 14.363], [4.638, 0.975, 11.898], [0.668, 5.88, 17.401], [0.119, 4.807, 13.914], [9.295, 8.416, 14.81], [8.337, 9.994, 14.405]]}, "run_times": ["melt and quench of 2 cells with the learned potential PET-MAD, 64 runs (168 atoms): 2,767 to 6,503 s each on 4 vCPUs (AMD EPYC, Intel Xeon).", "r²SCAN relaxation, 128 runs (168 atoms): 121 to 727 s each on 16 vCPUs (AMD EPYC, Intel Xeon).", "HSE06 single point, 4 runs (168 atoms): 395 to 955 s each on 16 vCPUs (AMD EPYC, Intel Xeon)."]}